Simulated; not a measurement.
{"formula": "Na2GeSiS4", "space_group": "Pmn2_1", "property": "relaxed structure and formation energy", "method": {"name": "r²SCAN", "program": "dft", "known_error": "On compounds other than oxides and halides in our tests, it missed measured formation enthalpies by 0.06 eV per atom and volumes by 1.6% on average. Its competing phases and elements may have used any of our builds. Put on one zero, their energies agreed within 0.13 meV per atom in nine of ten, but about one magnetic run in fifty ended in another state."}, "notes": ["A learned potential took the relaxation's first steps, and DFT finished it. No distortion of lower symmetry was looked for, except any that an order of spins or orbitals brings, so the crystal may be unstable against one.", "The hull is built from a list of measured and predicted phases of these elements, in the same method. Most of those were relaxed by a learned potential and then loosely by DFT, which in a few left the potential's cell as it was.", "A label such as S1 counts that element's sites, in the structure's order.", "Our list of phases has no other structure of this formula, so none was compared.", "The gap in r²SCAN is typically 20 to 30% too narrow, by our tests."], "structure": {"cell": {"a": 9.128, "b": 7.176, "c": 5.817}, "sites": [["Na", "4b", 0.2424, 0.1728, 0], ["Ge", "2a", 0, 0.7005, 0.0264], ["Si", "2a", 0, 0.3549, 0.5563], ["S", "2a", 0, 0.3899, 0.9265], ["S", "2a", 0, 0.6383, 0.4291], ["S", "4b", 0.1951, 0.2099, 0.4797]], "relaxed_in": "r²SCAN", "before_relaxation": {"source": "a calculated one from the Alexandria database", "space_group": "Pmn2_1", "cell": {"a": 9.119, "b": 7.333, "c": 5.89}, "sites": [["Na", "4b", 0.2474, 0.1742, 0], ["Ge", "2a", 0, 0.6892, 0.0209], ["Si", "2a", 0, 0.3479, 0.553], ["S", "2a", 0, 0.381, 0.9208], ["S", "2a", 0, 0.6263, 0.4248], ["S", "4b", 0.1973, 0.2063, 0.4772]]}}, "values": {"formation_energy_eV_per_atom": -0.914, "energy_above_hull_meV_per_atom": 64, "cohesive_energy_eV_per_atom": 3.73, "band_gap_eV": 2.5, "gap_is_direct": false, "least_direct_gap_eV": 2.67, "density_g_per_cm3": 2.4, "volume_Å3_per_atom": 23.81, "magnetic_order": "none", "dimensions_of_bonding": 3, "is_polar": true, "nearest_neighbours_Å": {"Si–S": 2.11, "Ge–S": 2.3, "Na–S": 2.74}, "neighbours": {"Na": "5 S at 2.74 to 3.07 Å", "Ge": "4 S (1 at 2.30, 1 at 2.38 and 2 at 2.87 Å, the nearest two 94° apart) [GeS₄, with angles of 94, 98, 101 and 152°]", "Si": "4 S (2 at 2.11, 1 at 2.16 and 1 at 2.17 Å) [SiS₄ tetrahedron, angles 103 to 115°]", "S1": "1 Si at 2.17 Å, 1 Ge at 2.30 Å (Si–S–Ge 111°) and 2 Na at 2.74 Å", "S2": "1 Si at 2.16 Å, 1 Ge at 2.38 Å (Si–S–Ge 121°) and 2 Na at 2.74 Å", "S3": "1 Si at 2.11 Å, 3 Na (1 at 2.81, 1 at 2.84 and 1 at 3.07 Å) and 1 Ge at 2.87 Å"}, "shortest_distances_of_other_pairs_Å": {"Na–Si": 3.64, "Ge–Si": 3.69, "Na–Ge": 3.73, "Na–Na": 3.83}, "lowest_mixture_of_other_formulas": [{"formula": "Na2Si2S5", "space_group": "Cmcm", "share_of_atoms": 0.562, "formation_energy_eV_per_atom": -1.066, "structure_is_from": "the Materials Project"}, {"formula": "Na4Ge2S5", "space_group": "P-1", "share_of_atoms": 0.229, "formation_energy_eV_per_atom": -1.043, "structure_is_by_analogy": true}, {"formula": "NaGeS2", "space_group": "P-1", "share_of_atoms": 0.167, "formation_energy_eV_per_atom": -0.836, "structure_is_by_analogy": true}, {"formula": "Ge", "share_of_atoms": 0.042}], "energy_above_that_mixture_meV_per_atom": 64}, "notes_on_the_results": {"notes": ["Through its 5 S, Na shares edges with 2 Na, 1 Ge and 1 Si, and corners with 4 Na (Na–S–Na 108 to 160°), 3 Ge and 3 Si. Through its 4 S, Ge shares edges with 2 Na, and corners with 6 Na and 4 Si. Through its 4 S, Si shares edges with 2 Na, and corners with 6 Na and 4 Ge.", "The formation energy is relative to bcc Na, diamond Ge, diamond Si and orthorhombic S₈.", "No moments survive from a start with parallel spins.", "The band gap is indirect, from a point near k = (0.47, 0.48, 0.02) to the zone-boundary point k = (0, 0.5, 0). The least direct gap lies at a point near k = (0.5, 0.42, 0.24). Here k is in the reciprocal axes of the conventional cell."]}, "run_times": {"relaxation_and_ground_state": ["The learned potential PET-MAD, first guess at the structure, which DFT may not use (16 atoms): 10 s on 4 vCPUs (Intel Xeon).", "r²SCAN single point, 2 runs (16 atoms): 31 s (96 k-points) and 41 s (24 k-points, spin-polarised) on 4 vCPUs (Intel Xeon).", "r²SCAN relaxation (16 atoms, 24 k-points, 5 steps): 50 s on 4 vCPUs (Intel Xeon).", "r²SCAN single point with band energies, 2 runs (16 atoms, 24 k-points): 14 s (bands at 54 k-points) and 14 s (bands at 50 k-points) on 16 vCPUs (Intel Xeon).", "r²SCAN single point with band energies, 4 runs (16 atoms, 24 k-points): from 14 s (bands at 8 k-points) to 23 s (bands at 16 k-points) on 4 vCPUs (Intel Xeon), summing to 73 s.", "Together these used 21 vCPU-minutes."]}}